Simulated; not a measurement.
{"formula": "ScGeSbO6", "space_group": "P4_2nm", "property": "effective masses", "method": {"name": "r²SCAN without spin–orbit coupling or phonons, as the bare bands' conductivity masses, averaged over each edge's carriers at 300 K", "program": "The DFT code and BoltzTraP2 26.3.1", "known_error": "In our tests against HSE06 with spin–orbit coupling, r²SCAN's mean masses were 8% off for the electrons of 12 semiconductors and 13% off for the holes of nine, which were mostly too light."}, "notes": ["A carrier's mass is the harmonic mean over directions.", "The distance to the next band is the least at one k-point, among the states within 0.1 eV of the edge.", "The remaining notes are on the crystal's structure and ground state.", "The gap in r²SCAN is typically 20 to 30% too narrow, by our tests."], "structure": {"cell": {"a": 4.631, "c": 9.16}, "sites": [["Sc", "2a", 0, 0, 0], ["Ge", "2a", 0, 0, 0.332], ["Sb", "2a", 0, 0, 0.6668], ["O", "4c", 0.184, 0.184, 0.4934], ["O", "4c", 0.1955, 0.1955, 0.1784], ["O", "4c", 0.2069, 0.2069, 0.8257]], "relaxed_in": "r²SCAN", "starting_structure": "a calculated one from the Alexandria database"}, "values": {"electron_mass_mₑ": 0.39, "electron_masses_by_direction_mₑ": {"in the ab plane": 0.39, "along c": 0.37}, "electron_density_of_states_mass_mₑ": 0.38, "effective_density_of_conduction_states_at_300_K_per_cm3": 5.8e+18, "conduction_bottom_at": "Γ", "distance_to_the_next_conduction_band_eV": 1.04, "hole_mass_mₑ": 1.8, "hole_masses_by_direction_mₑ": {"in the ab plane": 1.7, "along c": 2.0}, "hole_density_of_states_mass_mₑ": 1.7, "effective_density_of_valence_states_at_300_K_per_cm3": 5.8e+19, "valence_top_at": "Γ", "distance_to_the_next_valence_band_eV": 0.31}, "ground_state": {"method": "r²SCAN", "program": "dft", "energy_above_hull_meV_per_atom": 48, "magnetic_order": "none"}, "notes_on_the_results": {"notes": ["The remaining notes are on the crystal's structure and ground state.", "The crystal lies 48 meV per atom above another structure of this formula, one from our own calculations in space group P321."]}, "run_times": {"this_property": ["r²SCAN single point with band energies, 2 runs (18 atoms, 75 k-points): 20 s (bands at 26 k-points) and 26 s (bands at 40 k-points) on 4 vCPUs (AMD EPYC).", "r²SCAN single point with band energies, 4 runs (18 atoms, 75 k-points): from 12 s (bands at 72 k-points) to 24 s (bands at 320 k-points) on 16 vCPUs (AMD EPYC), summing to 66 s.", "BoltzTraP2, band interpolation and Boltzmann transport (18 atoms, 3 bands, 188 irreducible k-points): 9 s on 4 vCPUs (AMD EPYC).", "Together these used 21 vCPU-minutes."]}}